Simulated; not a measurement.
{"formula": "HoPO4", "space_group": "I4_1/amd", "property": "the optical frequencies, with the atoms that move in each", "method": {"name": "lattice dynamics at Γ, starting from the crystal as relaxed in r²SCAN+rVV10", "program": "our DFT code", "run_in": "r²SCAN+rVV10", "as_run": ["Our DFT code calculated the vibrations at Γ from displacements in r²SCAN+rVV10, for the relaxed crystal."], "in_general": "The harmonic frequencies at the zone centre of the primitive cell are calculated in the ground state's own method and magnetic order, for a metal or an insulator. They leave out the longitudinal shift, anharmonicity and the rest of the zone, so they can't show that a crystal is stable. Against 15 or more crystals' measurements, r²SCAN's and HSE06's highest frequency was typically 2 or 3% off, more if soft. Our DFT code gives the force constants, or VASP the forces on displaced atoms, from which our own scripts take them. The scripts impose the crystal's symmetry and the acoustic sum rule, and find the modes.", "caveats": ["Our PAW files hold the 4f electrons of Ho in the core, as those of a trivalent ion, so its 4f moments and levels are left out unless a method treats that shell by name."]}, "notes": ["Our DFT code calculated the vibrations at Γ from displacements in r²SCAN+rVV10, for the relaxed crystal."], "values": {"lowest_optical_vibration_at_Γ_in_cm⁻¹": 110, "highest_vibration_at_Γ_without_the_longitudinal_shift_in_cm⁻¹": 1068}, "structure": {"origin_choice": 2, "cell": {"a": 6.834, "c": 5.986}, "sites": [["Ho", "4a", 0, 0.75, 0.125], ["P", "4b", 0, 0.25, 0.375], ["O", "16h", 0, 0.0739, 0.2145]], "relaxed_in": "r²SCAN+rVV10", "starting_structure": "a measured one from the Crystallography Open Database"}, "notes_on_the_results": {"notes": ["Optical vibrations at Γ in cm⁻¹, each with the element that has the largest share of its kinetic energy: 110 (100% O), 134 (×2, 72% Ho), 145 (94% Ho), 185 (×2, 73% O), 207 (×2, 50% O), 234 (100% O), 273 (54% O), 308 (×2, 72% O), 312 (66% O), 325 (100% O), 343 (×2, 95% O), 415 (100% O), 486 (100% O), 513 (×2, 71% O), 559 (100% O), 573 (×2, 78% O), 632 (65% O), 656 (70% O), 992 (100% O), 996 (×2, 60% O), 1006 (100% O), 1026 (×2, 60% O), 1066 (56% O), 1068 (61% O). In a polar crystal these are the transverse frequencies.", "Each element's frequency in cm⁻¹, if one of its atoms moved in every primitive cell, all in step, with the other atoms held, as a root mean square over sites and directions: Ho 159, P 737 and O 601. The root mean square of all the frequencies at Γ, with the three acoustic ones as zero, is 579 cm⁻¹."]}, "run_times": {"this_calculation": ["Our DFT code, r²SCAN+rVV10 finite-difference Γ-point phonons with their ground state (12 atoms, 4×4×4 k-mesh): 1.9 min on 16 vCPUs (AMD EPYC)."]}}